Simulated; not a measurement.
{"formula": "Ba2MgC6O6N6", "space_group": "R-3", "property": "band gap", "method": {"name": "HSE06, without phonons or spin–orbit coupling, but for the values that name the coupling", "program": "dft"}, "notes": ["Coordinates of k are in the reciprocal axes of the conventional cell."], "structure": {"cell": {"a": 6.986, "c": 16.979}, "sites": [["Ba", "6c", 0, 0, 0.2159], ["Mg", "3a", 0, 0, 0], ["C", "18f", 0.0583, 0.2121, 0.5897], ["O", "18f", 0.0265, 0.7771, 0.0778], ["N", "18f", 0.0595, 0.219, 0.4101]], "relaxed_in": "r²SCAN", "starting_structure": "a measured one from the Crystallography Open Database"}, "values": {"band_gap_eV": 5.7, "gap_type": "direct", "valence_top_at": "zone-boundary point k = (0, 0.5, 1)", "conduction_bottom_at": "zone-boundary point k = (0, 0.5, 1)", "least_direct_gap_eV": 5.7, "band_gap_with_spin_orbit_eV": 5.7}, "ground_state": {"method": "r²SCAN", "program": "dft", "energy_above_hull_meV_per_atom": 2, "band_gap_eV": 4.75, "magnetic_order": "none"}, "notes_on_the_results": {"notes": ["Spin–orbit coupling doesn't change the gap in r²SCAN on this structure, and so is taken not to change HSE06's."], "on_the_method": {"known_error": "In our tests on crystals other than halides to which it gave 4 to 6 eV, HSE06 missed 14 measured band gaps by 0.4 eV on average, nearly always too narrow, and 28 edges of absorption by as much, either way."}}, "run_times": {"this_property": ["HSE06 single point with band energies (21 atoms, 3×3×3 k-mesh, bands at 2 k-points): 25 s on 16 vCPUs (AMD EPYC).", "r²SCAN+SOC single point with band energies (21 atoms, 50 k-points, with a search for the band edges): 2.1 min on 16 vCPUs (AMD EPYC).", "Together these used 41 vCPU-minutes.", "Of these, the runs added for a study of the band edges with spin–orbit coupling used 34 vCPU-minutes."]}}